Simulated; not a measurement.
{"formula": "RbMnRuAs2", "space_group": "I-4m2", "property": "plasma frequency and Fermi velocity", "method": {"name": "r²SCAN", "program": "The DFT code and BoltzTraP2 26.3.1", "known_error": "In our tests on 28 metals, its plasma frequencies missed the measured ones by 13% in the median and were mostly too high, most of all in the magnets Fe and FeSn, at 1.7 and 2.6 times the measured."}, "notes": ["BoltzTraP2 interpolated the bands from 161 irreducible k-points. The sums over the Fermi surface are at 300 K, without spin–orbit coupling. The plasma frequency is Drude's, unscreened. All electrons are taken to have one mean free path λ, which isn't calculated. Correlations that make electrons heavier are left out.", "These are the figures of the magnetic order that is given, and can change much with that order.", "The remaining notes are on the crystal's structure and ground state.", "r²SCAN can give a metal moments that are too large, or that the real one lacks, and can choose the wrong order."], "caution": "The crystal's structure or ground state is in some doubt; see the notes after the results.", "values": {"plasma_frequency_eV": 2.96, "rms_fermi_velocity_1e5_m_per_s": 3.67, "resistivity_times_mean_free_path_1e-16_ohm_m2": 23.2, "lowest_plasma_frequency_eV": 1.37, "highest_plasma_frequency_eV": 3.49, "resistivity_times_mean_free_path_along_best_axis_1e-16_ohm_m2": 16.8, "resistivity_times_mean_free_path_along_worst_axis_1e-16_ohm_m2": 99.6, "spin_polarisation_of_current_percent": -23}, "structure": {"cell": {"a": 3.931, "c": 14.65}, "sites": [["Rb", "2a", 0, 0, 0], ["Mn", "2c", 0, 0.5, 0.25], ["Ru", "2d", 0, 0.5, 0.75], ["As", "4e", 0, 0, 0.3497]], "relaxed_in": "r²SCAN", "starting_structure": "a calculated one from the Open Quantum Materials Database"}, "ground_state": {"method": "r²SCAN", "program": "dft", "energy_above_hull_meV_per_atom": 43, "magnetic_order": "ferromagnetic", "kind_of_order_is_decided_in_this_method": false}, "notes_on_the_results": {"notes": ["The plasma frequency is 3.49 eV in the ab plane and 1.37 along c, with a root mean square of 2.96.", "The resistivity times λ is 16.8 × 10⁻¹⁶ Ω m² in the ab plane and 99.6 along c, with a harmonic mean of 23.2.", "The mean plasma frequency is 1.84 eV for the majority spin and 2.32 eV for the minority spin, which add in squares. In these sums the two spins have 0.10 and 0.47 states per eV and atom, with root-mean-square velocities of 5.50 and 3.16 × 10⁵ m/s. With one relaxation time, the current's spin polarisation is 23%, in favour of the minority spin.", "The remaining notes are on the crystal's structure and ground state.", "The magnetic order is undecided, since the lowest states are too close to rank with confidence."]}, "run_times": {"this_property": ["r²SCAN single point with band energies (5 atoms, 784 k-points, bands at 87 k-points, spin-polarised): 50 s on 4 vCPUs (Intel Xeon).", "r²SCAN single point with band energies, 2 runs (5 atoms, 784 k-points, spin-polarised): 30 s (bands at 161 k-points) and 32 s (bands at 320 k-points) on 16 vCPUs (Intel Xeon).", "BoltzTraP2, band interpolation and Boltzmann transport, 2 runs (5 atoms, 8 bands): 5 s (87 irreducible k-points) and 5 s (161 irreducible k-points) on 4 vCPUs (AMD EPYC).", "Together these used 21 vCPU-minutes."]}}